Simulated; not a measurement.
{"formula": "YPd2GeSi", "space_group": "P4/nmm", "property": "Bader charges", "method": {"name": "r²SCAN, with Bader's analysis of the density", "program": "our DFT code", "known_error": "In our tests on over 100 crystals, our DFT code's and VASP's mean charges of an element differed by 0.01 e in the median, and by about 0.3 e at most, in perchlorates, where our DFT code's match a calculation with all the electrons."}, "notes": ["Sites are numbered by element in the order of the structure's list, and are given only where an element's atoms differ by 0.05 e or more.", "A Bader charge is not an oxidation state: in a salt it's usually smaller, and in an alloy it also counts how the atoms share the space.", "Our own script averages the atoms' charges, and gives any maximum of the density on a bond between two like atoms of a non-metal or metalloid to those atoms.", "Electrons between the atoms, as in an electride, count as an atom's unless the density has a maximum there."], "structure": {"origin_choice": 2, "cell": {"a": 4.161, "c": 10.236}, "sites": [["Y", "2c", 0.25, 0.25, 0.2452], ["Pd", "2a", 0.75, 0.25, 0], ["Pd", "2c", 0.25, 0.25, 0.6423], ["Ge", "2b", 0.75, 0.25, 0.5], ["Si", "2c", 0.25, 0.25, 0.872]], "relaxed_in": "r²SCAN", "starting_structure": "a calculated one from the Open Quantum Materials Database"}, "values": {"mean_charges_e": {"Y": 1.79, "Pd": -1.01, "Ge": -0.03, "Si": 0.24}, "charges_of_unlike_sites_e": {"Pd1": -0.89, "Pd2": -1.12}, "mean_basin_volumes_Å3": {"Y": 15.6, "Pd": 20.3, "Ge": 17.4, "Si": 15.0}}, "ground_state": {"method": "r²SCAN", "program": "our DFT code", "energy_above_hull_meV_per_atom": 44, "magnetic_order": "none"}, "notes_on_the_results": {"notes": ["The remaining notes are on the crystal's structure and ground state.", "The crystal lies 44 meV per atom above another structure of this formula, one built by analogy with a form of CePd₂GeSi, in space group I4mm."]}, "run_times": {"this_property": ["Our DFT code, r²SCAN single point with Bader charges (10 atoms, 486 k-points): 29 s on 4 vCPUs (Intel Xeon)."]}}